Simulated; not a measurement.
{"formula": "Rb3AgPu2O9", "space_group": "P-3m1", "property": "effective masses", "method": {"name": "r²SCAN without spin–orbit coupling or phonons, as the bare bands' conductivity masses, averaged over each edge's carriers at 300 K", "program": "The DFT code and BoltzTraP2 26.3.1"}, "notes": ["A carrier's mass is the harmonic mean over directions.", "The distance to the next band is the least at one k-point, among the states within 0.1 eV of the edge.", "The moments are held in their order, which a real crystal may have lost at 300 K. Another order, even of nearly the same energy, can halve or double a heavy mass.", "In reality an actinide's 5f bands are much changed by spin–orbit coupling and by correlation, which are left out, so the figures for any edge that is made of them are only a rough guide.", "The remaining notes are on the crystal's structure and ground state.", "A partly filled 5f shell has several states in r²SCAN, and a calculation can end in one that is up to 0.1 eV per atom above the lowest, with another gap and another ranking of the magnetic orders.", "r²SCAN puts the filled 5f levels of plutonium too high and the empty ones too low, so the real gap may be much wider than r²SCAN's, as it was by 1.5 to 2 eV in our tests of three dioxides.", "With spin–orbit coupling a gap in r²SCAN is usually too narrow, so it needn't be nearer the real one than the gap without.", "r²SCAN can choose the wrong magnetic order, or give one to a crystal that really has none."], "caution": "Some of these results are doubtful; see the notes after them.", "values": {"electron_mass_mₑ": 4.4, "electron_masses_by_direction_mₑ": {"in the ab plane": 3.4, "along c": 12}, "electron_density_of_states_mass_mₑ": 6.3, "effective_density_of_conduction_states_at_300_K_per_cm3": 4e+20, "conduction_bottom_at": "A", "distance_to_the_next_conduction_band_of_its_spin_eV": 0.0, "hole_mass_mₑ": 4.9, "hole_masses_by_direction_mₑ": {"in the ab plane": 6.2, "along c": 3.5}, "hole_density_of_states_mass_mₑ": 9.6, "effective_density_of_valence_states_at_300_K_per_cm3": 7.5e+20, "valence_top_at": "M", "distance_to_the_next_valence_band_of_its_spin_eV": 0.0}, "structure": {"cell": {"a": 6.059, "c": 7.5}, "sites": [["Rb", "1a", 0, 0, 0], ["Rb", "2d", "1/3", "2/3", 0.3491], ["Ag", "1b", 0, 0, 0.5], ["Pu", "2d", "1/3", "2/3", 0.8396], ["O", "3e", 0.5, 0, 0], ["O", "6i", 0.183, 0.817, 0.6923]], "relaxed_in": "r²SCAN", "starting_structure": "a calculated one from the Alexandria database"}, "ground_state": {"method": "r²SCAN", "program": "dft", "energy_above_hull_meV_per_atom": 38, "magnetic_order": "antiferromagnetic"}, "notes_on_the_results": {"notes": ["Two bands of one spin meet at the conduction bottom, to within 5 meV.", "The valence band comes within 0.02 eV of its top at A too.", "The gap of these bands, 1.13 eV, is well under HSE06's, 2.23, so their edges may be other states than the real ones, or have other shapes.", "The remaining notes are on the crystal's structure and ground state.", "The ground state's moments on plutonium are the spins alone, without the orbital moments that spin–orbit coupling brings. The real moments on plutonium, and their order, may be quite different, or they may vanish."], "on_the_method": {"known_error": "We have no test on magnets or on bands as narrow as its electrons' and holes', whose masses depend strongly on the functional, and whose real carriers often hop as small polarons."}}, "run_times": {"this_property": ["r²SCAN single point with band energies, 5 runs (15 atoms, 144 k-points, spin-polarised): from 23 s (bands at 16 k-points) to 2.2 min (bands at 208 k-points) on 16 vCPUs (Intel Xeon), summing to 5.9 min.", "BoltzTraP2, band interpolation and Boltzmann transport (15 atoms, 12 bands, 230 irreducible k-points): 5 s on 4 vCPUs (AMD EPYC).", "Together these used 95 vCPU-minutes."]}}